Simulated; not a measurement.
{"formula": "CsKPbF6", "space_group": "P312", "property": "refractive index and optical absorption", "method": {"name": "r²SCAN by independent particles, moved to HSE06's gap, without excitons, local fields, phonons or spin–orbit coupling", "program": "dft", "known_error": "In our tests on 54 crystals with direct gaps over 1.2 eV, it missed the refractive index measured below the gap by 3% on average, while Abbe numbers were about a quarter too high, and absorption near the edge was often only half the measured."}, "notes": ["If p, d or f levels of Pb form a band edge, spin–orbit coupling mixes them, which can brighten a weak or forbidden transition, though not one that parity forbids.", "The onsets rest on HSE06's gap, which is too narrow in such halides, and leave out excitons, which lower a real edge and so take back part of that error. In our tests on five, that gap lay from 1.5 eV under the measured edge of absorption to 0.3 above it.", "Coordinates of k are in the reciprocal axes of the conventional cell.", "The remaining notes are on the crystal's structure and ground state.", "The gap of a halide in r²SCAN is typically 25 to 35% too narrow, by our tests."], "structure": {"cell": {"a": 6.496, "c": 5.844}, "sites": [["Cs", "1a", 0, 0, 0], ["K", "1d", "1/3", "2/3", 0.5], ["Pb", "1f", "2/3", "1/3", 0.5], ["F", "6l", 0.4058, 0.0627, 0.6984]], "relaxed_in": "r²SCAN", "starting_structure": "a calculated one from the Alexandria database"}, "values": {"refractive_index_at_long_wavelengths": 1.42, "electronic_permittivity": 2.01, "refractive_index_at_589_nm": 1.43, "refractive_index_at_589_nm_by_polarisation": {"across c": 1.43, "along c": 1.42}, "birefringence_at_long_wavelengths": 0.011, "birefringence_at_589_nm": 0.012, "abbe_number": 51, "onset_of_direct_absorption_at_1_per_μm_eV": 6.15, "onset_above_band_gap_eV": 0.3, "onset_of_direct_absorption_at_10_per_μm_eV": 6.38, "direct_absorption_at_589_nm_per_μm": 0, "efficiency_of_an_ideal_solar_cell_0.5_μm_thick_by_direct_absorption_percent": 0.0}, "ground_state": {"method": "r²SCAN", "program": "dft", "energy_above_hull_meV_per_atom": 34, "magnetic_order": "none"}, "notes_on_the_results": {"notes": ["Every transition is moved up by 1.23 eV, which makes the least direct gap 5.87 eV, as in HSE06. That is also its band gap, to within 0.02 eV.", "The transition across r²SCAN's least direct gap, at a point near k = (0, 0, 0.05), is weak: its Kane energy 2|p|²/m is 0.03 eV, as a mean over polarisations (0.05 across c and 0.00 along c). The first transition at that point whose mean Kane energy is 1 eV or more lies 0.51 eV higher.", "The polarisations' onsets lie close together: their spread, from where one reaches 1 per μm to where all do, is 0.07 eV.", "Up to 13 eV, the mean ε₂, smoothed by 0.1 eV, has peaks of 2.4 at 6.7 eV, 4.9 at 8.3 eV, 0.55 at 10.3 eV and 1.5 at 12.2 eV."]}, "run_times": {"this_property": ["HSE06 single point with band energies (9 atoms, 36 k-points, bands at 5 k-points): 22 s on 16 vCPUs (AMD EPYC).", "r²SCAN single point with independent-particle optics (9 atoms, 96 k-points, 77 bands, k·p interpolation between the k-points): 47 s on 4 vCPUs (Intel Xeon).", "r²SCAN single point with independent-particle optics (9 atoms, 96 k-points, 1 k-point for the optics, 23 empty bands): 18 s on 4 vCPUs (Intel Xeon).", "Together these used 10 vCPU-minutes."]}}